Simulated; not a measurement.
{"property": "adsorption energy beyond DFT", "adsorbate": "OH", "adsorbate_name": "hydroxyl radical", "adsorbate_formula": "HO", "surface": "bare Cu(100)", "series": ["Adsorption of OHx on bare Cu(100), changing the number of H", "Adsorption of the radicals CH3, NH2, OH and F on bare Cu(100), changing the element", "Adsorption of OH on bare Cu, changing the face"], "definition": "The energy of the slab with one adsorbate, less those of the relaxed clean slab and the free adsorbate, so that a negative one means binding. It has no zero-point, thermal or spin–orbit term.", "slab": "The slab was cut from the bulk crystal, with 4 atomic layers. The lowest 2 are held at the bulk's places. Its cell has 64 Cu, and one adsorbate on one side, which is 0.99 per nm².", "structures": "A value beyond DFT is from single points on r²SCAN+rVV10's lattice and structures, and not at its own minimum. The structure with the adsorbate is the lowest found in which it stays whole, from poses that learned potentials proposed. Its O is bonded to 4 Cu of the surface.", "methods": {"RPA": "Exact exchange and the RPA's correlation on PBEsol's orbitals, with PAW, cutoffs of 570 eV for the orbitals and 200 eV for the response, and the DFT code's own corrections for that cutoff and for the mesh. It takes the whole slab, without spin, in a cell 20 Å high, with a shifted 2×2 mesh, and the free adsorbate in a box, spin-polarised, with 1 unpaired electron. The slab has Fermi–Dirac smearing of 0.1 eV.", "the functionals": "Plane-wave PAW DFT, with a dipole correction and Gaussian smearing of 0.2 eV, extrapolated to none. r²SCAN+rVV10 relaxed the slabs at a cutoff of 570 eV with a shifted 2×2 mesh, and their energies are single points with a shifted 4×4 mesh. rev-vdW-DF2, vdW-DF2 and RPBE each relaxed the lowest structure and its references again, with no search of its own (so a looser form may be lower in it) and with the slab scaled to its own lattice, at 510 eV (570 for vdW-DF2). The free adsorbate is in a box, at Γ with 0.01 eV of smearing. The DFT code's cutoffs are the middle of a smooth edge, and its single points have its search for lower electronic states. The slab's runs have no spin, and that with the adsorbate was tested for a magnetic state."}, "known_errors": {"beyond DFT": "Against 14 measured energies of H, O, I, CH₃, CO and NO on late transition metals, RPA erred by 0.12 eV (6%) on average, which met our marks; r²SCAN+rVV10 erred by 0.54 eV (27%) in the same cases. In tests of convergence alone, a finer mesh or a higher response cutoff moved the RPA by 0.01 eV (1%) on average.", "the functionals": "Against 21 measured energies of atoms, CH₃, CO and NO on late transition metals, most at a higher coverage than ours, r²SCAN+rVV10 failed our check. It missed them by 0.55 eV on average (23% of their mean), always binding too strongly, and changes between like cases by 0.14 eV (38%). The other methods' errors in the energies were 20% in rev-vdW-DF2, 8% in vdW-DF2 and 8% in RPBE. For CO and NO alone r²SCAN+rVV10's error was 51%, and it put CO on another site on 4 of 5 metals where it is measured on top. Against the RPA on its own structures, on Cu, Ru, Mo and TiN, r²SCAN+rVV10 bound molecules more strongly by 0.42 eV on average (44%, in 38 cases), and atoms and radicals by 0.45 eV (12%, in 17). rev-vdW-DF2 did so by 21% and 13%. In 70 random cases, two searches that were at least as thorough as this one differed by over 0.05 eV in five (by up to 1.2 eV, or about 50%), and in a sixth only one of them found a minimum with the molecule whole. So a lower structure is missed in a few per cent or more. In 25 cases, 1.3 to 2 times the area moved the energy by 0.02 eV on average (1%), and 0.19 at most. On ten metallic faces two more held layers moved CO's and O's energies by 0.06 eV on average (2%), and by 0.13 at most."}, "adsorption_energy_eV": {"RPA": -3.09, "r²SCAN+rVV10": -3.44, "rev-vdW-DF2": -3.33, "vdW-DF2": -2.92, "RPBE": -2.75}, "agreement": "All the methods agree on the sign.", "structure": {"about": "In Å, from the slab's nearest atom, with z along the outward normal.", "cell_ang": [[10.07, 0.0, 0.0], [0.0, 10.07, 0.0], [0.0, 0.0, 22.0]], "adsorbate": ["O -1.29 -1.29 1.10", "H -1.29 -1.29 2.07"], "nearest_atoms_of_the_slab": ["Cu 0.00 0.00 0.00", "Cu 0.00 -2.59 0.00", "Cu -2.59 0.00 0.00", "Cu -2.59 -2.59 0.00", "Cu -1.29 -1.30 -1.85", "Cu 1.21 -1.30 -1.78", "Cu -1.30 1.21 -1.78", "Cu -3.80 -1.30 -1.78", "Cu -1.30 -3.80 -1.78", "Cu 2.50 -0.03 -0.06"]}, "run_times": ["the RPA on PBEsol's orbitals, in the DFT code, 2 runs (64 to 66 atoms): 127 to 136 s each on one H100.", "the RPA on PBEsol's orbitals, for the free adsorbate, in the DFT code (2 atoms): 11 s on one H200."]}